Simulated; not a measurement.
{"formula": "Ni5(PO4)4", "space_group": "P-1", "property": "altermagnetism and spin splitting", "method": {"name": "r²SCAN+U (U = 2.4 eV on Ni)", "program": "dft", "known_error": "Its classing of a given order agreed with a second analysis for all 137 antiferromagnets in our tests, so it is as sure as the calculated order and structure."}, "notes": ["The remaining notes are on the crystal's structure and ground state.", "In our tests on oxides of divalent Mn or Ni, the gap in r²SCAN with a U was mostly too narrow, by up to 1.8 eV.", "r²SCAN+U can choose the wrong magnetic order, or give one to a crystal that really has none."], "values": {"is_altermagnet": false, "largest_spin_moment_within_a_sphere_μB": 1.72}, "structure": {"cell": {"a": 4.949, "b": 7.874, "c": 8.023, "alpha": 110.94, "beta": 91.7, "gamma": 100.18}, "sites": [["Ni", "1a", 0, 0, 0], ["Ni", "2i", 0.1018, 0.2401, 0.7641], ["Ni", "2i", 0.3506, 0.5883, 0.3191], ["P", "2i", 0.1512, 0.2073, 0.4283], ["P", "2i", 0.3765, 0.7009, 0.9712], ["O", "2i", 0.0825, 0.0268, 0.2666], ["O", "2i", 0.088, 0.7552, 0.4477], ["O", "2i", 0.2177, 0.6704, 0.1267], ["O", "2i", 0.253, 0.8285, 0.9044], ["O", "2i", 0.2646, 0.37, 0.3798], ["O", "2i", 0.3107, 0.2192, 0.9625], ["O", "2i", 0.353, 0.1836, 0.5722], ["O", "2i", 0.3486, 0.5064, 0.8234]], "relaxed_in": "r²SCAN+U (U = 2.4 eV on Ni)", "starting_structure": "a calculated one from the Materials Project"}, "ground_state": {"method": "r²SCAN+U", "program": "dft", "energy_above_hull_meV_per_atom": 76, "magnetic_order": "antiferromagnetic"}, "notes_on_the_results": {"notes": ["In the calculated order, spins are parallel out to 2.98 Å, and opposed in all of the Ni2–Ni3 pairs at 3.01 Å and in none of the Ni1–Ni2 pairs at 3.11 Å. An element's sites are numbered as they come in the structure. The real crystal's pattern can be another.", "It isn't an altermagnet, since a translation takes one spin's atoms to the other's, which makes the two spins' bands the same at every k-point. None of the orders that were searched is one."]}}